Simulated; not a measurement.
{"property": "formation energy and charge levels of a defect in a 2D semiconductor or insulator", "host": "monolayer MoSe₂ (2H)", "formula": "MoSe2", "defect": "vanadium (V) on a site of Mo beside a vacancy on a site of Se", "symbol": "V_Mo–v_Se", "series": ["Atoms on a site of Mo, beside a vacancy on a site of Se, in monolayer MoSe₂, with what is put in changing", "Monolayers with V on the site of a cation beside a vacancy on the site of an anion, with the host changing"], "method": "Plane-wave PAW DFT in our DFT code, on a free-standing monolayer that repeats only in its plane, with no symmetry and no vibrations. r²SCAN+rVV10 made 73 rough relaxations in a cell of 48 sites at one k-point, from different sites, remade bonds, random moves and net spins, and from the lowest neutral shapes among 120 relaxations in the learned potential PET-MAD and in another. r²SCAN+rVV10 relaxed the lowest few at each charge in the main cell of 108 sites at Γ, and HSE06, which has no dispersion here, relaxed the lowest few of those, and each charge's shape at the next. r²SCAN+rVV10 also tried HSE06's lowest. rev-vdW-DF2 relaxed only r²SCAN+rVV10's lowest, or failing that HSE06's. Each of these three functionals has its own lattice, which is held. Forces were brought under 0.025 eV/Å. The charges from −2 to +2 were tried. The screened hybrid is a single point on HSE06's structure. It is r²SCAN with a share of exact exchange that follows the sheet's calculated screening, from 6% at short range to 100% at long range. Spin–orbit coupling is only in the values that name it, which are single points with any moment along the normal. Each listed charge's lowest state in the main cell was tested by our DFT code's search for lower electronic states. A charged cell is corrected to a lone defect by our own form of the dielectric-slab correction (after Komsa and others, Phys. Rev. X 4, 031044), with r²SCAN+rVV10's static polarisabilities and the far atoms' potentials.", "lab_check_and_known_error": "This kind missed its lab check for levels, sites and ionisation energies, and passed it for the type of doping. The levels were measured by tunnelling in Mo and W dichalcogenides on substrates, while these sheets are free, and are themselves uncertain by 0.1 to 0.35 eV. With spin–orbit shifts added, HSE06's one-electron levels missed 21 measured depths by 0.30 eV on average (14% of the gap, against a mark of 10%), mostly by being shallower, and ordered 87% of clearly different pairs rightly. Its charge transition levels missed 12 by 0.29 eV (15%), the screened hybrid's by 0.27 (14%), and both ordered only 55% rightly. HSE06 had the measured type of doping in 24 of 26 cases, and the site, shape or spin in 10 of 14, some of them measured on thicker crystals, and two hosts' ionisation energies missed by 3% on average. Before doubtful measurements were set aside those were 25 of 29, 10 of 15 and, for three hosts, 6%. No formation energy was checked against a measurement. In r²SCAN+rVV10, and mostly in Mo and W dichalcogenides, a cell about twice as large moved formation energies and levels by 0.02 eV on average (under 1% of the mean energy or gap), though a shallow carrier's can move by 0.2. In that functional VASP repeated 49 formation energies to 0.02 eV on average (0.7% of their mean size), and 99 levels to under 0.01 eV (0.3% of the gap). In 59 cases from across this kind, a search with three times the starts found an HSE06 state that was over 0.1 eV lower (4% of a typical gap) at 10 of 195 charges, by up to 0.85 eV, though at none in a Mo or W dichalcogenide.", "definitions": "A defect counts as named while its guests stay near their sites and no other atom leaves its own by most of a bond. Other defects of the same atoms, such as swaps, weren't searched in full. Charge transition levels are thermodynamic, between the lowest shapes and spins found at each charge, and include the weakly screened energy of charging a sheet in vacuum. Of the band gaps, only the screened hybrid's and G₀W₀'s have that energy too, so a level just beyond another method's edge (a negative depth) can be inside a free sheet's gap. The screened hybrid's depths can be a few tenths of an eV too large, as its gap is mostly wider than G₀W₀'s and lacks spin–orbit coupling. A substrate or a dielectric would narrow the gap, and make donors and acceptors shallower. A carrier spreads over the cell if its mean weight on the outer half of the atoms is over 60% of that on all. A charge that is only such a carrier isn't counted, and a method that doesn't hold a charge has no value for its levels. A defect that is positive at mid-gap acts as a donor, and one that is negative as an acceptor, while a neutral one may still be a deep trap. There two charges are given where a level lies within 0.1 eV, and a neutral defect's spread carrier counts as given up. The screening length is 2π times the in-plane polarisability. One-electron levels are Kohn–Sham eigenvalues above that method's valence band, aligned by the far atoms with no charge correction. They're among the ten bands on either side of the last filled one, less those that spread over the cell. Without spin or spin–orbit coupling each holds two electrons. HSE06's solid reservoirs have r²SCAN+rVV10's cells, which are scaled to its own minimum unless they hold layers, chains or molecules. In a limit that is rich in one of the host's elements, the monolayer sets the other's, and no further compound is considered. A method in which the monolayer is unstable against its elements has no such limits. Heights count from the bent sheet, and nearest atoms are in Å from the defect's middle, with z along the normal. Moments are Hirshfeld's. A small v is a vacancy.", "notes": ["HSE06 suits metals poorly, so its formation energies that rest on metallic vanadium are less sure, though the levels don't rest on that. In HSE06, r²SCAN+rVV10 and rev-vdW-DF2 that metal has a cohesion of about 3.5, 4.9 and 5.6 eV an atom.", "V_Mo–v_Se(-2) has opposed moments in HSE06, which favours them, so it may be a broken-symmetry stand-in for the true spin state. Its largest moment is 1.4 μB there, and 1.2 in r²SCAN+rVV10.", "At the charge +2, HSE06 didn't hold a further hole at the defect."], "host_values": {"lattice_constants_Å": {"HSE06": [3.281], "r²SCAN+rVV10": [3.304], "rev-vdW-DF2": [3.304]}, "bonds_in_HSE06_Å": {"Mo–Se": [2.51]}, "band_gap_eV": {"HSE06": 1.98, "screened hybrid": 2.44, "r²SCAN+rVV10": 1.57, "rev-vdW-DF2": 1.49, "r²SCAN+rVV10 with spin–orbit coupling": 1.46, "G₀W₀ from r²SCAN, on HSE06's structure": 2.18}, "valence_band_from_the_vacuum_eV": {"HSE06": -5.72, "screened hybrid": -5.99, "r²SCAN+rVV10": -5.58, "rev-vdW-DF2": -5.53, "r²SCAN+rVV10 with spin–orbit coupling": -5.48}, "static_screening_length_in_r²SCAN+rVV10_Å": 49.5, "carriers_trapped_by_the_perfect_sheet": {"about": "In the same cells and methods, the sheet with no defect was searched for a pair of holes or of electrons that traps itself, from joined atoms and broken bonds, and in HSE06 for a single carrier, from a few distortions. A positive depth means that they are lower trapped than in the band, and a negative one that the state is metastable. No barrier to trapping was calculated, and none of this was checked against a measurement.", "states": [{"carriers": "an electron", "structure_in_HSE06": "No bond is made or broken. The largest moment is 0.53 μB, on Mo.", "transition": "(0/-1)", "below_the_conduction_band_eV": {"HSE06": -0.29, "screened hybrid": -0.07}}]}, "formation_energy_eV_per_formula_unit": {"HSE06": -2.31, "r²SCAN+rVV10": -2.05, "rev-vdW-DF2": -1.85}}, "formation_energy_when_neutral_eV": {"from non-magnetic bcc V, bcc Mo and solid Se (P3_121)": {"HSE06": 2.7, "r²SCAN+rVV10": 2.79, "rev-vdW-DF2": 2.74}, "on the two limits": "They are lower bounds, since a guest's own compounds with the host's elements may form first, which can raise them by several eV.", "Mo-rich, with V from non-magnetic bcc V": {"HSE06": 1.55, "r²SCAN+rVV10": 1.76, "rev-vdW-DF2": 1.82}, "Se-rich, with V from non-magnetic bcc V": {"HSE06": 0.4, "r²SCAN+rVV10": 0.74, "rev-vdW-DF2": 0.9}}, "energy_to_part_it_into_its_two_neutral_defects_eV": {"HSE06": 0.34, "r²SCAN+rVV10": 0.24, "rev-vdW-DF2": 0.12}, "charge_with_the_Fermi_level_at_mid_gap": {"HSE06": "-1", "screened hybrid": "-1", "r²SCAN+rVV10": "-1", "rev-vdW-DF2": "-1"}, "charges_stable_within_the_gap": {"HSE06": [0, -1], "screened hybrid": [1, 0, -1]}, "charge_transition_levels": [{"transition": "(+1/0)", "from_the_vacuum_eV": {"HSE06": -5.79, "screened hybrid": -5.82, "r²SCAN+rVV10": -5.77, "rev-vdW-DF2": -5.76, "r²SCAN+rVV10 with spin–orbit coupling": -5.73}, "above_the_valence_band_eV": {"HSE06": -0.07, "screened hybrid": 0.17, "r²SCAN+rVV10": -0.19, "rev-vdW-DF2": -0.23, "r²SCAN+rVV10 with spin–orbit coupling": -0.25}, "below_the_conduction_band_eV": {"HSE06": 2.04, "screened hybrid": 2.27, "r²SCAN+rVV10": 1.76, "rev-vdW-DF2": 1.72, "r²SCAN+rVV10 with spin–orbit coupling": 1.71}}, {"transition": "(0/-1)", "from_the_vacuum_eV": {"HSE06": -4.87, "screened hybrid": -4.94, "r²SCAN+rVV10": -4.94, "rev-vdW-DF2": -5.04, "r²SCAN+rVV10 with spin–orbit coupling": -4.93}, "above_the_valence_band_eV": {"HSE06": 0.86, "screened hybrid": 1.04, "r²SCAN+rVV10": 0.64, "rev-vdW-DF2": 0.49, "r²SCAN+rVV10 with spin–orbit coupling": 0.55}, "below_the_conduction_band_eV": {"HSE06": 1.12, "screened hybrid": 1.39, "r²SCAN+rVV10": 0.93, "rev-vdW-DF2": 1.0, "r²SCAN+rVV10 with spin–orbit coupling": 0.92}}, {"transition": "(-1/-2)", "caution": "Some of these results are doubtful; see the notes after them.", "from_the_vacuum_eV": {"HSE06": -3.7, "screened hybrid": -3.51, "r²SCAN+rVV10": -3.48, "rev-vdW-DF2": -3.32, "r²SCAN+rVV10 with spin–orbit coupling": -3.48}, "above_the_valence_band_eV": {"HSE06": 2.03, "screened hybrid": 2.47, "r²SCAN+rVV10": 2.1, "rev-vdW-DF2": 2.21, "r²SCAN+rVV10 with spin–orbit coupling": 2.0}, "below_the_conduction_band_eV": {"HSE06": -0.05, "screened hybrid": -0.04, "r²SCAN+rVV10": -0.53, "rev-vdW-DF2": -0.72, "r²SCAN+rVV10 with spin–orbit coupling": -0.54}, "notes_on_the_results": {"caution": ["In the screened hybrid the perfect sheet's own level for trapped electrons is deeper than this one or within 0.2 eV of it, so in this step the defect holds them little better, if at all."]}}], "agreement_of_the_methods": "HSE06, r²SCAN+rVV10 and rev-vdW-DF2 agree on the sign of the formation energy from the elements, and span 0.09 eV, or 3% of the largest. HSE06, screened hybrid, r²SCAN+rVV10 and rev-vdW-DF2 agree on its charge at mid-gap. From the vacuum, the 4 functionals' (+1/0) levels span 0.06 eV, or 3% of HSE06's gap. From the vacuum, the 4 functionals' (0/-1) levels span 0.17 eV, or 9% of HSE06's gap. From the vacuum, the 4 functionals' (-1/-2) levels span 0.38 eV, or 19% of HSE06's gap.", "states": [{"charge": 1, "method": "HSE06", "net_spin_μB": 2, "structure": "One V lies 0.12 Å along the normal and 0.14 Å sideways from a site of Mo, with 5 Se at 2.41, 2.43, 2.45 (×2) and 2.48 Å and 6 Mo at 3.13, 3.19, 3.21, 3.33, 3.43 and 3.49 Å. A site of Se is empty, and around it Mo–Mo is 3.31 Å, against 3.28 Å in the perfect sheet. The two sites are 2.52 Å apart.", "largest_moments_μB": ["V 1.30", "Mo 0.78", "Mo 0.12", "Mo -0.08", "Mo -0.08", "Mo -0.08", "Se -0.06"], "Bader_charges_e": ["V +1.27"], "one_electron_levels_in_the_gap_eV": {"HSE06": ["1.03: up, empty, 52% on Mo, 25% on Se, 23% on V", "1.31: up, empty, 38% on Mo, 34% on V, 28% on Se", "1.59: up, empty, 53% on Mo, 26% on Se, 21% on V", "1.79: up, empty, 57% on Mo, 27% on Se, 16% on V", "0.55: down, empty, 61% on Mo, 30% on Se, 10% on V", "0.91: down, empty, 57% on Mo, 30% on Se, 12% on V", "1.67: down, empty, 70% on Mo, 24% on Se, 6% on V", "1.87: down, empty, 47% on Mo, 28% on Se, 25% on V"], "r²SCAN+rVV10 with spin–orbit coupling": ["0.08: empty", "0.40: empty", "0.71: empty", "0.79: empty", "1.12: empty", "1.20: empty", "1.46: empty"]}, "charge_correction_eV": 0.71, "nearest_atoms": ["V 0.02 -1.02 -0.17", "Se -1.61 -1.76 1.54", "Se 1.55 -1.74 1.57", "Se 1.62 -1.86 -1.77", "Se -0.01 0.97 -1.60", "Se -1.67 -1.86 -1.74", "Mo 1.64 2.01 -0.09", "Mo -1.67 2.04 -0.11", "Mo 1.60 -3.72 -0.04", "Mo -1.65 -3.73 -0.04", "Se -3.22 1.02 1.58", "Mo 3.22 -0.85 -0.07", "Se 3.20 1.03 1.60", "Se -1.63 3.82 1.63", "Se 1.60 3.82 1.62", "Mo -3.30 -0.88 -0.07"], "next_states_found": [{"higher_by_eV": {"HSE06": 0.06}, "net_spin_μB": 0, "structure": "One V lies 0.13 Å along the normal and 0.23 Å sideways from a site of Mo, with 5 Se at 2.43 (×3) and 2.45 (×2) Å and 6 Mo at 3.11 (×2), 3.27 (×2) and 3.59 (×2) Å. A site of Se is empty, and around it Mo–Mo is 3.43 Å, against 3.28 Å in the perfect sheet. The two sites are 2.51 Å apart. Its moments are opposed (a broken-symmetry state), so this isn't a true gap between multiplets."}, {"higher_by_eV": {"HSE06": 0.1}, "net_spin_μB": 4, "structure": "One V lies 0.18 Å along the normal and 0.21 Å sideways from a site of Mo, with 5 Se at 2.43 (×2) and 2.48 (×3) Å and 6 Mo at 3.11 (×2), 3.33 (×2) and 3.56 (×2) Å. A site of Se is empty, and around it Mo–Mo is 3.28 Å, against 3.28 Å in the perfect sheet. The two sites are 2.51 Å apart."}]}, {"charge": 0, "method": "HSE06", "net_spin_μB": 1, "structure": "One V lies 0.10 Å along the normal and 0.09 Å sideways from a site of Mo, with 5 Se at 2.43 (×3) and 2.45 (×2) Å and 6 Mo at 3.21 (×2), 3.25 (×2) and 3.37 (×2) Å. A site of Se is empty, and around it Mo–Mo is 3.28 Å, against 3.28 Å in the perfect sheet. The two sites are 2.51 Å apart.", "largest_moments_μB": ["V 1.14", "Mo 0.14", "Mo 0.13", "Mo -0.08", "Mo -0.08", "Mo -0.07", "Mo -0.07"], "Bader_charges_e": ["V +1.26"], "one_electron_levels_in_the_gap_eV": {"HSE06": ["1.33: up, empty, 65% on Mo, 29% on Se, 6% on V", "1.53: up, empty, 48% on V, 30% on Mo, 22% on Se", "1.87: up, empty, 68% on Mo, 18% on Se, 15% on V", "0.09: down, filled, 68% on Mo, 27% on Se, 5% on V", "0.98: down, empty, 58% on Mo, 29% on Se, 13% on V", "1.74: down, empty, 73% on Mo, 22% on Se, 5% on V"], "r²SCAN+rVV10 with spin–orbit coupling": ["0.39: empty", "0.87 (×2): empty", "1.15: empty", "1.24: empty"]}, "nearest_atoms": ["V 0.00 -0.99 -0.15", "Se -1.57 -1.77 1.55", "Se 1.57 -1.77 1.55", "Se 0.00 0.93 -1.63", "Se 1.62 -1.88 -1.73", "Se -1.63 -1.88 -1.73", "Mo -1.64 1.95 -0.10", "Mo 1.64 1.95 -0.10", "Mo 1.65 -3.74 -0.03", "Mo -1.65 -3.74 -0.03", "Se 3.21 1.00 1.60", "Se -3.21 1.00 1.60", "Se -1.61 3.77 1.61", "Se 1.61 3.77 1.61", "Mo 3.25 -0.87 -0.07", "Mo -3.25 -0.87 -0.07"], "next_states_found": [{"higher_by_eV": {"HSE06": 0.13}, "net_spin_μB": 3, "structure": "One V lies 0.16 Å along the normal and 0.18 Å sideways from a site of Mo, with 5 Se at 2.41, 2.44, 2.46 (×2) and 2.50 Å and 6 Mo at 3.11, 3.18, 3.23, 3.38, 3.43 and 3.56 Å. A site of Se is empty, and around it Mo–Mo is 3.30 Å, against 3.28 Å in the perfect sheet. The two sites are 2.51 Å apart."}, {"higher_by_eV": {"HSE06": 0.43}, "net_spin_μB": 5, "structure": "One V lies 0.16 Å along the normal and 0.17 Å sideways from a site of Mo, with 5 Se at 2.44 (×2) and 2.48 (×3) Å and 6 Mo at 3.15 (×2), 3.33 (×2) and 3.55 (×2) Å. A site of Se is empty, and around it Mo–Mo is 3.42 Å, against 3.28 Å in the perfect sheet. The two sites are 2.51 Å apart."}]}, {"charge": -1, "method": "HSE06", "net_spin_μB": 0, "structure": "One V lies 0.10 Å along the normal and 0.05 Å sideways from a site of Mo, with 5 Se at 2.42 and 2.45 (×4) Å and 6 Mo at 3.16 (×2), 3.25 (×2) and 3.31 (×2) Å. A site of Se is empty, and around it Mo–Mo is 3.10 Å, against 3.28 Å in the perfect sheet. The two sites are 2.51 Å apart.", "Bader_charges_e": ["V +1.24"], "one_electron_levels_in_the_gap_eV": {"HSE06": ["0.11: filled, 59% on Mo, 28% on Se, 13% on V", "1.85: empty, 67% on Mo, 25% on Se, 9% on V"], "r²SCAN+rVV10 with spin–orbit coupling": ["0.05 (×2): filled", "1.31 (×2): empty", "1.35 (×2): empty"]}, "charge_correction_eV": 0.73, "nearest_atoms": ["V 0.00 -0.92 -0.16", "Se 1.54 -1.80 1.53", "Se -1.54 -1.80 1.53", "Se 0.00 0.86 -1.79", "Se -1.59 -1.91 -1.72", "Se 1.59 -1.91 -1.72", "Mo -1.55 1.83 -0.12", "Mo 1.55 1.83 -0.12", "Se 3.16 0.93 1.58", "Se -3.16 0.93 1.58", "Se -1.57 3.67 1.59", "Se 1.57 3.67 1.59", "Mo 3.25 -0.94 -0.07", "Mo -3.25 -0.94 -0.07", "Mo 1.63 -3.80 -0.04", "Mo -1.63 -3.80 -0.03"], "next_states_found": [{"higher_by_eV": {"HSE06": 0.21}, "net_spin_μB": 2, "structure": "One V lies 0.15 Å along the normal and 0.17 Å sideways from a site of Mo, with 5 Se at 2.44 (×3) and 2.46 (×2) Å and 6 Mo at 3.16 (×2), 3.29 (×2) and 3.45 (×2) Å. A site of Se is empty, and around it Mo–Mo is 3.25 Å, against 3.28 Å in the perfect sheet. The two sites are 2.51 Å apart."}]}, {"charge": -2, "method": "HSE06", "net_spin_μB": 1, "structure": "One V lies 0.13 Å along the normal and 0.07 Å sideways from a site of Mo, with 5 Se at 2.43, 2.46 (×3) and 2.48 Å and 6 Mo at 3.22, 3.25 (×2), 3.31 (×2) and 3.36 Å. A site of Se is empty, and around it Mo–Mo is 3.22 Å, against 3.28 Å in the perfect sheet. The two sites are 2.51 Å apart.", "largest_moments_μB": ["V 1.41", "Mo 0.74", "Mo -0.72", "Mo -0.26"], "Bader_charges_e": ["V +1.26"], "one_electron_levels_in_the_gap_eV": {"HSE06": ["0.12: up, filled, 59% on Mo, 27% on Se, 15% on V", "0.19: up, filled, 49% on Mo, 30% on Se, 21% on V", "0.29: up, filled, 57% on Mo, 26% on Se, 17% on V", "0.47: up, filled, 53% on Mo, 28% on Se, 19% on V", "0.14: down, filled, 73% on Mo, 25% on Se", "0.20: down, filled, 63% on Mo, 29% on Se, 8% on V", "0.45: down, filled, 60% on Mo, 31% on Se, 10% on V", "0.49: down, filled, 55% on Mo, 34% on Se, 11% on V"], "r²SCAN+rVV10 with spin–orbit coupling": ["0.03: filled", "0.06: filled", "0.09: filled", "0.20 (×2): filled", "0.26: filled", "0.38: filled", "0.46: filled", "0.86: filled"]}, "charge_correction_eV": 2.92, "nearest_atoms": ["V -0.02 -0.98 -0.20", "Se 1.57 -1.77 1.52", "Se -1.55 -1.79 1.54", "Se -1.65 -1.89 -1.76", "Se 0.02 0.92 -1.74", "Se 1.68 -1.88 -1.75", "Mo -1.59 1.93 -0.13", "Mo 1.63 1.95 -0.15", "Se -3.16 0.98 1.58", "Se 3.19 0.99 1.57", "Se -1.57 3.75 1.59", "Se 1.60 3.75 1.59", "Mo -1.65 -3.76 -0.05", "Mo -3.26 -0.89 -0.07", "Mo 1.67 -3.75 -0.05", "Mo 3.30 -0.89 -0.07"], "next_states_found": [{"higher_by_eV": {"HSE06": 0.13}, "net_spin_μB": 3, "structure": "One V lies 0.13 Å along the normal and 0.13 Å sideways from a site of Mo, with 5 Se at 2.44 (×3) and 2.46 (×2) Å and 6 Mo at 3.18 (×2), 3.30 (×2) and 3.46 (×2) Å. A site of Se is empty, and around it Mo–Mo is 3.45 Å, against 3.28 Å in the perfect sheet. The two sites are 2.51 Å apart."}]}], "run_times": ["r²SCAN+rVV10 single point in our DFT code (48 atoms): 16 s on 4 vCPUs (AMD EPYC).", "r²SCAN+rVV10 rough relaxations of the search, up to eight in turn, in our DFT code, 19 runs (47 atoms): 68 to 3,299 s each on 4 vCPUs (AMD EPYC, Intel Xeon).", "relaxations with a learned potential, and not DFT (47 atoms): 10 s on one shared H100.", "relaxations with the learned potential PET-MAD, and not DFT (47 atoms): 127 s on 16 vCPUs (AMD EPYC).", "r²SCAN+rVV10 single point in our DFT code, 6 runs (107 to 108 atoms): 37 to 399 s each on 16 vCPUs (AMD EPYC, Intel Xeon).", "r²SCAN+rVV10 relaxation in our DFT code, 14 runs (107 atoms): 91 to 458 s each on 16 vCPUs (AMD EPYC, Intel Xeon).", "HSE06 single point in our DFT code (108 atoms): 18 s on one H200.", "HSE06 relaxation in our DFT code, 11 runs (107 atoms): 12 to 50 s each on one H200.", "HSE06 relaxation in our DFT code, 3 runs (107 atoms): 24 to 29 s each on one H100.", "HSE06 relaxation in our DFT code (107 atoms): 716 s on 16 vCPUs (Intel Xeon).", "HSE06 search for a lower electronic state in our DFT code, 3 runs (107 atoms): 49 to 97 s each on one H200.", "r²SCAN+rVV10 search for a lower electronic state in our DFT code, 4 runs (107 atoms): 532 to 1,006 s each on 16 vCPUs (Intel Xeon).", "screened hybrid single point in our DFT code (108 atoms): 23 s on one H200.", "screened hybrid single point with a search for a lower electronic state in our DFT code, 3 runs (107 atoms): 41 to 129 s each on one H200.", "rev-vdW-DF2 single point in our DFT code (108 atoms): 30 s on 16 vCPUs (AMD EPYC).", "rev-vdW-DF2 relaxation with a search for a lower electronic state in our DFT code, 4 runs (107 atoms): 123 to 663 s each on 16 vCPUs (Intel Xeon).", "r²SCAN+rVV10 spin–orbit single point in our DFT code (108 atoms): 14 s on one H200.", "r²SCAN+rVV10 spin–orbit single point with a search for a lower electronic state in our DFT code, 3 runs (107 atoms): 20 to 38 s each on one H200.", "HSE06 search for a lower electronic state in our DFT code (107 atoms): 88 s on one H100.", "screened hybrid single point with a search for a lower electronic state in our DFT code (107 atoms): 134 s on one H100.", "r²SCAN+rVV10 spin–orbit single point with a search for a lower electronic state in our DFT code (107 atoms): 41 s on one H100."]}